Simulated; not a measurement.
{"formula": "SrCa2F", "space_group": "Fd-3m", "property": "plasma frequency and Fermi velocity", "method": {"name": "r²SCAN+rVV10", "program": "The DFT code and BoltzTraP2 26.3.1", "known_error": "In our tests on 28 metals, its plasma frequencies missed the measured ones by 13% in the median and were mostly too high, most of all in the magnets Fe and FeSn, at 1.7 and 2.6 times the measured."}, "notes": ["BoltzTraP2 interpolated the bands from 195 irreducible k-points. The sums over the Fermi surface are at 300 K, without spin–orbit coupling. The plasma frequency is Drude's, unscreened. All electrons are taken to have one mean free path λ, which isn't calculated. Correlations that make electrons heavier are left out."], "structure": {"origin_choice": 2, "cell": {"a": 10.522}, "sites": [["Sr", "8a", 0.125, 0.125, 0.125], ["Ca", "16d", 0.5, 0.5, 0.5], ["F", "8b", 0.375, 0.375, 0.375]], "relaxed_in": "r²SCAN+rVV10", "starting_structure": "a calculated one from the Alexandria database"}, "values": {"plasma_frequency_eV": 2.69, "rms_fermi_velocity_1e5_m_per_s": 4.94, "resistivity_times_mean_free_path_1e-16_ohm_m2": 35.9}, "ground_state": {"method": "r²SCAN+rVV10", "program": "dft", "energy_above_hull_meV_per_atom": 85, "magnetic_order": "none"}, "notes_on_the_results": {"notes": ["On their own k-mesh, these sums have 0.41 states per eV and atom at the Fermi level."]}, "run_times": {"this_property": ["r²SCAN+rVV10 single point with band energies, 2 runs (8 atoms, 6×6×6 k-mesh): 9 s (bands at 35 k-points) and 14 s (bands at 20 k-points) on 4 vCPUs.", "r²SCAN+rVV10 single point with band energies, 5 runs (8 atoms, 6×6×6 k-mesh): from 5 s (bands at 73 k-points) to 30 s (bands at 320 k-points) on 16 vCPUs, summing to 78 s.", "BoltzTraP2, band interpolation and Boltzmann transport, 4 runs (8 atoms): from 5 s (8 bands, 20 irreducible k-points) to 5 s (8 bands, 195 irreducible k-points) on 4 vCPUs (Intel Xeon), summing to 20 s.", "Together these used 24 vCPU-minutes."]}}